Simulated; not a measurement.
{"formula": "ErAgSe2", "space_group": "P2_12_12_1", "property": "Bader charges", "method": {"name": "r²SCAN, with Bader's analysis of the density", "program": "our DFT code", "known_error": "In our tests on ten compounds of lanthanides with 4f in the core, our DFT code's charge on the lanthanide was 0.03 to 0.08 e higher than VASP's, and no other element's differed by more."}, "notes": ["A Bader charge is not an oxidation state: in a salt it's usually smaller, and in an alloy it also counts how the atoms share the space.", "Our own script averages the atoms' charges, and gives any maximum of the density on a bond between two like atoms of a non-metal or metalloid to those atoms.", "The remaining notes are on the crystal's structure and ground state.", "A real form can lie above another if it is made at high pressure or temperature. DFT can also misrank two forms, as r²SCAN puts rutile above anatase, and hcp Co above bcc.", "Er is calculated as trivalent, with its 4f electrons held in the core, so their moment and levels are left out. Its PAW file is pslibrary's, regenerated with an added f projector that was set by agreement with VASP.", "r²SCAN puts Cu's and Ag's filled d levels too high, so such a compound's gap is typically 0.6 to 1.1 eV too narrow, and can close."], "structure": {"cell": {"a": 4.189, "b": 6.805, "c": 13.664}, "sites": [["Ag", "4a", -0.0088, 0.2073, 0.1248], ["Er", "4a", 0.227, 0.2081, 0.3718], ["Se", "4a", 0.2323, 0.4868, 0.5269], ["Se", "4a", 0.227, 0.087, 0.726]], "relaxed_in": "r²SCAN", "starting_structure": "a measured one from the Crystallography Open Database"}, "values": {"mean_charges_e": {"Ag": 0.33, "Er": 1.91, "Se": -1.12}, "mean_basin_volumes_Å3": {"Ag": 21.5, "Er": 15.5, "Se": 30.2}}, "ground_state": {"method": "r²SCAN", "program": "our DFT code", "energy_above_hull_meV_per_atom": 6, "magnetic_order_without_4f_moments": "none"}, "notes_on_the_results": {"notes": ["The remaining notes are on the crystal's structure and ground state.", "The crystal lies 6 meV per atom above another structure of this formula, one built by analogy with a form of ErAgTe₂, in space group P-42_1m."]}, "run_times": {"this_property": ["Our DFT code, r²SCAN single point with Bader charges (16 atoms, 96 k-points): 60 s on 4 vCPUs (AMD EPYC)."]}}